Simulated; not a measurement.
{"formula": "La2Pd2Ge3", "space_group": "Cmcm", "property": "plasma frequency and Fermi velocity", "method": {"name": "r²SCAN", "program": "The DFT code and BoltzTraP2 26.3.1", "known_error": "In our tests on 28 metals, its plasma frequencies missed the measured ones by 13% in the median and were mostly too high, most of all in the magnets Fe and FeSn, at 1.7 and 2.6 times the measured."}, "notes": ["BoltzTraP2 interpolated the bands from 6410 irreducible k-points. The sums over the Fermi surface are at 300 K, without spin–orbit coupling. The plasma frequency is Drude's, unscreened. All electrons are taken to have one mean free path λ, which isn't calculated. Correlations that make electrons heavier are left out."], "values": {"plasma_frequency_eV": 2.26, "rms_fermi_velocity_1e5_m_per_s": 3.02, "resistivity_times_mean_free_path_1e-16_ohm_m2": 32.9, "lowest_plasma_frequency_eV": 1.73, "highest_plasma_frequency_eV": 2.74, "resistivity_times_mean_free_path_along_best_axis_1e-16_ohm_m2": 24.4, "resistivity_times_mean_free_path_along_worst_axis_1e-16_ohm_m2": 51.1}, "structure": {"cell": {"a": 4.412, "b": 18.843, "c": 7.14}, "sites": [["La", "4c", 0, 0.055, 0.25], ["La", "4c", 0, 0.8426, 0.25], ["Pd", "8f", 0, 0.3035, 0.5498], ["Ge", "4c", 0, 0.2226, 0.25], ["Ge", "8f", 0, 0.4386, 0.069]], "relaxed_in": "r²SCAN", "starting_structure": "a calculated one from the Alexandria database"}, "ground_state": {"method": "r²SCAN", "program": "dft", "energy_above_hull_meV_per_atom": 41, "magnetic_order": "none"}, "notes_on_the_results": {"notes": ["The plasma frequency is 2.74 eV along a, 2.20 along c and 1.73 along b, with a root mean square of 2.26. On their own k-mesh, these sums have 0.45 states per eV and atom at the Fermi level.", "The resistivity times λ is 24.4 × 10⁻¹⁶ Ω m² along a, 32.8 along c and 51.1 along b, with a harmonic mean of 32.9."]}, "run_times": {"this_property": ["r²SCAN single point with band energies, 17 runs (14 atoms, 162 k-points): from 17 s (bands at 62 k-points) to 75 s (bands at 1,068 k-points) on 16 vCPUs (AMD EPYC), summing to 15 min.", "BoltzTraP2, band interpolation and Boltzmann transport, 5 runs (14 atoms, 6 bands): from 2 s (62 irreducible k-points) to 27 s (2,261 irreducible k-points) on 4 vCPUs (Intel Xeon), summing to 40 s.", "BoltzTraP2, band interpolation and Boltzmann transport (14 atoms, 6 bands, 6,410 irreducible k-points): 2.9 min on 32 vCPUs (AMD EPYC).", "Together these used 5.6 vCPU-hours."]}}